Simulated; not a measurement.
{"formula": "La2RhPt4Sn3", "space_group": "P-4m2", "property": "Mössbauer parameters", "of": {"nucleus": "119Sn"}, "method": {"name": "r²SCAN", "program": "dft", "known_error": "In our tests its isomer shifts missed 27 measured ones by 0.12 mm/s on average, and its splittings were typically a quarter off, and too large for tin(II)."}, "notes": ["The parameters are for atoms at rest. Velocities are for the γ ray of 23.87 keV. The splitting has the sign of eQVzz, for the excited level's tabulated quadrupole moment Q of −132 mb (Stone, IAEA, INDC(NDS)-0833, 2021). A site's number counts its element's sites in the structure's order.", "The isomer shift is against CaSnO₃ or SnO₂, from the density at the nucleus by a straight line that is fitted to the measured shifts of 27 sites. How well it ranks similar crystals hasn't been tested.", "Spin–orbit coupling is left out, which can move the gradients at and beside Pt and Sn. In our tests it moved some heavy elements' by next to nothing, and Bi's in Bi₂Se₃ by over half."], "structure": {"cell": {"a": 4.181, "c": 12.309}, "sites": [["La", "2g", 0, 0.5, 0.2257], ["Rh", "1a", 0, 0, 0], ["Pt", "1c", 0.5, 0.5, 0.5], ["Pt", "1d", 0, 0, 0.5], ["Pt", "2g", 0, 0.5, 0.8458], ["Sn", "1b", 0.5, 0.5, 0], ["Sn", "2g", 0, 0.5, 0.6329]], "relaxed_in": "r²SCAN", "starting_structure": "a calculated one from the Alexandria database"}, "values": {"sites": {"Sn1": {"isomer_shift_mm_per_s": 1.7, "quadrupole_splitting_mm_per_s": 0.63, "Vzz_1e21_V_per_m2": -7.64, "asymmetry": 0, "Vzz_axis": "along c"}, "Sn2": {"isomer_shift_mm_per_s": 1.58, "quadrupole_splitting_mm_per_s": 0.71, "Vzz_1e21_V_per_m2": -8.52, "asymmetry": 0.15, "Vzz_axis": "along c (towards a neighbouring Pt)"}}, "mean_isomer_shift_mm_per_s": 1.62}, "ground_state": {"method": "r²SCAN", "program": "dft", "energy_above_hull_meV_per_atom": 112, "magnetic_order": "none"}, "notes_on_the_results": {"notes": ["By Löwdin's projections, Sn1's valence shell holds 1.42 s and 2.82 p electrons, of which the p orbital along the axis of Vzz holds 1.00 electrons, and the two across it 0.91 each on average; Sn2's valence shell holds 1.39 s and 2.86 p electrons, of which the p orbital along the axis of Vzz holds 0.98 electrons, and the two across it 0.94 each on average. These counts move charge from anions to cations, so they compare only between sites with like neighbours, and to about 0.03 electron. In our tests an imbalance of under 0.2 electron followed the gradient poorly. In a few test crystals an s electron was worth about +3.6 mm/s of shift, and a p electron −0.4."]}, "run_times": {"this_property": ["r²SCAN single point with electric field gradients (10 atoms, 1,960 k-points): 44 s on 16 vCPUs (AMD EPYC).", "r²SCAN single point with electric field gradients (10 atoms, 864 k-points): 70 s on 4 vCPUs (Intel Xeon).", "r²SCAN single point (10 atoms, 392 k-points): 61 s on 4 vCPUs (Intel Xeon).", "Together these used 20 vCPU-minutes."]}}